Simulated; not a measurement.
{"formula": "BaMnP2S8", "space_group": "P-3", "property": "refractive index and optical absorption", "method": {"name": "r²SCAN by independent particles, moved to HSE06's gap, without excitons, local fields, phonons or spin–orbit coupling", "program": "dft", "known_error": "We have no test on magnets, and in our tests on 54 other crystals with direct gaps over 1.2 eV, it missed the refractive index measured below the gap by 3% on average."}, "notes": ["In a magnet one shift for all transitions is crude, and those within an ion's own shell, which colour many such crystals, are missing.", "HSE06 can hold up moments and open a false gap in a compound that is really a metal, as many with one d electron or a mixed valence are.", "The onsets share the error of HSE06's gap. In our tests on 44 magnetic insulators of 3d metals, HSE06 missed the measured gap, mostly an edge of absorption, by 0.7 eV on average, and was usually too wide.", "Coordinates of k are in the reciprocal axes of the conventional cell.", "The remaining notes are on the crystal's structure and ground state.", "r²SCAN can choose the wrong magnetic order, or give one to a crystal that really has none."], "caution": "The crystal's structure or ground state is in some doubt; see the notes after the results.", "values": {"refractive_index_at_long_wavelengths": 3.29, "electronic_permittivity": 10.9, "refractive_index_at_589_nm": 2.86, "refractive_index_at_589_nm_by_polarisation": {"across c": 2.85, "along c": 2.9}, "birefringence_at_long_wavelengths": 0.054, "birefringence_at_589_nm": 0.053, "abbe_number": null, "onset_of_direct_absorption_at_1_per_μm_eV": 0.91, "onset_above_band_gap_eV": 0.3, "onset_of_direct_absorption_at_10_per_μm_eV": 1.15, "direct_absorption_at_589_nm_per_μm": 29, "efficiency_of_an_ideal_solar_cell_0.5_μm_thick_by_direct_absorption_percent": 16.5}, "structure": {"cell": {"a": 5.882, "c": 8.662}, "sites": [["Ba", "1a", 0, 0, 0], ["Mn", "1b", 0, 0, 0.5], ["P", "2d", "1/3", "2/3", 0.2726], ["S", "2d", "1/3", "2/3", 0.0418], ["S", "6g", 0.0026, 0.3217, 0.6657]], "relaxed_in": "r²SCAN", "starting_structure": "a calculated one from the Alexandria database"}, "ground_state": {"method": "r²SCAN", "program": "dft", "energy_above_hull_meV_per_atom": 98, "magnetic_order": "ferromagnetic", "kind_of_order_is_decided_in_this_method": false}, "notes_on_the_results": {"notes": ["Every transition is moved up by 0.22 eV, which makes the least direct gap 0.91 eV, as in HSE06. The band gap in HSE06 is 0.62 eV, and without phonons nothing is absorbed between the two.", "The transition across r²SCAN's least direct gap, at a point near k = (0.24, 0.18, 0.04), is weak: its Kane energy 2|p|²/m is 0.20 eV, as a mean over polarisations (0.17 across c and 0.25 along c). No transition at that point up to 3.0 eV higher has a mean Kane energy of 1 eV.", "Up to 8 eV, the mean ε₂, smoothed by 0.1 eV, has peaks of 7.6 at 1.5 eV, 6.2 at 5.4 eV and 6.5 at 6.9 eV.", "Light of 589 nm lies above the direct gap, so the index there is the real part of a complex one, which we haven't tested and which can change fast with the wavelength. The mean index doesn't rise from 656 nm to 486, where it is 2.99 and 2.48, so it has no Abbe number.", "Sunlight (AM1.5G) offers 61.6 mA/cm² above the band gap of 0.62 eV, of which a film 500 nm thick on a mirror, with no reflection at its front, absorbs 52.0 by direct transitions. With only the radiative loss of a perfect absorber with that gap, a film's efficiency would be 16.5%.", "The remaining notes are on the crystal's structure and ground state.", "The magnetic order is undecided, since the lowest states are too close to rank with confidence.", "The gap depends on the order: in r²SCAN and on the same k-points, another state, with opposed spins and no net moment, has a gap that is 0.06 eV wider.", "Without a U, the gap in r²SCAN of a compound with moments on an open d shell can be several times too narrow."]}, "run_times": {"this_property": ["HSE06 single point with band energies, 2 runs (12 atoms, 24 k-points, bands at 3 k-points, spin-polarised): 27 s each on 16 vCPUs (AMD EPYC).", "PBEsol+U single point, 6 runs (12 atoms, 12 k-points, spin-polarised): 6 to 9 s each on 4 vCPUs, summing to 45 s.", "PBEsol+U search for the lowest filling of the orbitals (12 atoms, 12 k-points, spin-polarised, light settings): 4 s on 4 vCPUs (AMD EPYC).", "r²SCAN single point with independent-particle optics (12 atoms, 192 k-points, 103 bands, k·p interpolation between the k-points, spin-polarised): 28 s on 16 vCPUs (AMD EPYC).", "r²SCAN single point with independent-particle optics (12 atoms, 192 k-points, 1 k-point for the optics, 28 empty bands, spin-polarised): 27 s on 16 vCPUs (AMD EPYC).", "Together these used 32 vCPU-minutes."]}}